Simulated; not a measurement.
{"formula": "RbLiCuF6", "space_group": "Imma", "property": "Bader charges", "method": {"name": "r²SCAN, with Bader's analysis of the density", "program": "our DFT code", "known_error": "In our tests on over 100 crystals, our DFT code's and VASP's mean charges of an element differed by 0.01 e in the median, and by about 0.3 e at most, in perchlorates, where our DFT code's match a calculation with all the electrons."}, "notes": ["Sites are numbered by element in the order of the structure's list, and are given only where an element's atoms differ by 0.05 e or more.", "A Bader charge is not an oxidation state: in a salt it's usually smaller, and in an alloy it also counts how the atoms share the space.", "Our own script averages the atoms' charges, and gives any maximum of the density on a bond between two like atoms of a non-metal or metalloid to those atoms.", "The remaining notes are on the crystal's structure and ground state.", "r²SCAN can choose the wrong magnetic order, or give one to a crystal that really has none."], "caution": "The crystal's structure or ground state is in some doubt; see the notes after the results.", "structure": {"cell": {"a": 6.676, "b": 7.315, "c": 10.128}, "sites": [["Rb", "4e", 0, 0.25, 0.5999], ["Li", "4c", 0.25, 0.25, 0.25], ["Cu", "4a", 0, 0, 0], ["F", "4e", 0, 0.25, 0.3293], ["F", "4e", 0, 0.25, 0.9416], ["F", "16j", 0.193, 0.0437, 0.1179]], "relaxed_in": "r²SCAN", "starting_structure": "a calculated one from the Alexandria database"}, "values": {"mean_charges_e": {"Rb": 0.94, "Li": 0.92, "Cu": 1.81, "F": -0.61}, "charges_of_unlike_sites_e": {"F1": -0.69, "F2": -0.61, "F3": -0.59}, "mean_basin_volumes_Å3": {"Rb": 27.9, "Li": 2.8, "Cu": 6.5, "F": 14.3}}, "ground_state": {"method": "r²SCAN", "program": "our DFT code", "energy_above_hull_meV_per_atom": 58, "magnetic_order": "antiferromagnetic"}, "notes_on_the_results": {"notes": ["The remaining notes are on the crystal's structure and ground state.", "Started from a learned potential's guess instead, DFT relaxes the crystal into another form, with space group C2/m and 13.54 Å³ per atom, which is 4 meV per atom lower.", "Without a U, the gap in r²SCAN of a compound with moments on an open d shell can be several times too narrow."]}, "run_times": {"this_property": ["Our DFT code, r²SCAN single point with Bader charges (36 atoms, 90 k-points, spin-polarised): 41 s on 16 vCPUs (AMD EPYC)."]}}